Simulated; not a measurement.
{"material": "amorphous In₆₂Zn₃₈ oxide", "family": "amorphous oxide semiconductors", "design": {"base": "In", "second": "Zn", "second_percent": 38, "third": null, "third_percent": 0, "fourth": null, "fourth_percent": 0}, "nominal_atomic_percent": {"In": 26.84, "O": 56.71, "Zn": 16.45}, "method": "One cell of this glass, which learned potentials quenched from the melt and DFT then relaxed. One cell's values scatter about the glass's. Springs kept the hot anions from pairing. So fast a quench leaves more disorder than a real glass has, and the composition may really crystallise or unmix. VASP then calculated the cells in r²SCAN+rVV10 at one k-point, without spin. A cell counts as relaxed if no force is over 0.15 eV/Å. A learned potential proposes how the ions follow a strain or a field, and directions in which it slides are pinned. That can leave one cell's modulus a fifth too high. The moduli are Voigt's averages, an upper bound. Neighbours are counted within 1.32 times the cation's usual distance to its three nearest anions, and their means are over the cations. The mean bond length averages each kind of bond's median. The formation energy is from the elements' crystals and molecules, whose runs had their own cutoff and k-meshes, with no correction. The electrons' responses are plain r²SCAN's. The spectrum is of independent electrons on a finer mesh, with the empty bands raised by HSE06's shift. Tauc's line is fitted where α is 30,000 to 200,000 per cm, and no gap is given where it ends well below the cells' lowest transitions. The index is at 633 nm, from ε∞ in a finite field, with that spectrum's dispersion.", "check_against_measurements": {"summary": "Against measurements on dense films and bulk glasses of oxides and oxynitrides, this method's mean error, and its root-mean-square error in a change, were: density 1% low and 5% (45 cases); Young's modulus 18% low and 21% (29 cases); index 1% high and 3% (34 cases); dielectric constant κ 3% low and 37% (76 cases); Tauc gap 13% low and 23% (31 cases, and 1 with no value). Over amorphous materials of all sorts, they were 1% high and 2% for 50 bond lengths, and 1% high and 13% for 53 coordination numbers. No formation energy or thermal conductivity was compared.", "properties": {"density": {"bar": "met", "least_change_taken_as_resolved": "12%"}, "Young's modulus": {"bar": "missed, with an error in a change of 21% (23% among films), against a bar of 11% and 64% for predicting no change", "least_change_taken_as_resolved": "26%"}, "refractive index": {"bar": "missed, with an error in a change of 4.1% among films, against a bar of 3.5% and 19% for predicting no change", "least_change_taken_as_resolved": "7%"}, "dielectric constant κ": {"bar": "missed, with an error in a change of 37% (45% among films), against a bar of 15% and 90% for predicting no change", "least_change_taken_as_resolved": "57%"}, "mean bond length": {"bar": "missed, with an error in a change of 2.7% among films, against a bar of 2% and 22% for predicting no change", "least_change_taken_as_resolved": "4%"}, "mean coordination number": {"bar": "missed, with an error in a change of 13% (15% among films), against a bar of 10% and 69% for predicting no change", "least_change_taken_as_resolved": "17%"}}}, "atoms_in_the_cell": {"In": 26, "O": 55, "Zn": 16}, "density_g_per_cm3": 6.558, "youngs_modulus_gpa": 93.403, "mean_coordination": 5.119, "mean_bond_length_angstrom": 2.113, "formation_energy_ev_per_atom": -1.682, "bulk_modulus_gpa": 92.643, "shear_modulus_gpa": 35.062, "failures": [], "structure_from_the_learned_potential": {"cubic_cell_side_angstrom": 10.815, "positions_angstrom": {"In": [[2.345, 6.62, 2.022], [10.269, 8.968, 3.233], [8.281, 1.064, 3.858], [5.776, 2.925, 5.183], [7.561, 5.094, 9.143], [7.945, 10.071, 0.926], [9.386, 2.405, 6.769], [10.571, 1.675, 1.7], [5.107, 6.175, 4.137], [7.721, 6.893, 1.496], [4.86, 4.339, 0.848], [2.316, 3.819, 6.184], [7.494, 8.26, 8.51], [9.64, 0.006, 8.976], [10.101, 5.581, 7.163], [2.158, 9.567, 0.651], [7.615, 4.107, 2.91], [1.686, 8.537, 7.908], [10.69, 4.401, 3.846], [7.499, 2.174, 10.232], [6.751, 0.441, 7.127], [2.469, 2.288, 0.2], [10.183, 5.108, 0.485], [2.657, 9.346, 4.291], [6.523, 9.109, 4.216], [2.124, 5.693, 9.417]], "O": [[8.658, 8.954, 4.709], [0.239, 3.832, 5.974], [9.278, 8.351, 1.56], [6.856, 10.541, 2.75], [1.508, 5.804, 3.779], [8.35, 6.86, 7.255], [3.013, 9.541, 6.491], [3.515, 7.801, 0.608], [6.734, 5.027, 1.274], [0.387, 10.146, 7.631], [8.312, 9.85, 7.329], [8.605, 4.156, 7.556], [5.08, 7.027, 6.057], [5.091, 1.854, 6.96], [8.79, 6.495, 10.369], [3.189, 4.225, 10.453], [2.19, 1.748, 6.454], [0.252, 4.945, 8.987], [9.257, 2.835, 3.123], [6.43, 8.375, 0.696], [0.634, 8.932, 4.972], [1.108, 2.64, 3.337], [6.067, 6.584, 8.969], [5.507, 9.421, 8.653], [5.93, 3.581, 9.71], [1.073, 6.754, 7.017], [4.442, 8.405, 3.61], [3.314, 7.275, 8.674], [6.623, 4.75, 4.663], [0.526, 3.258, 0.511], [10.056, 0.921, 5.387], [4.04, 2.497, 1.632], [8.719, 9.214, 9.914], [4.082, 10.447, 0.98], [3.822, 3.645, 4.744], [9.145, 0.937, 0.154], [3.465, 4.505, 7.761], [6.337, 0.67, 0.145], [8.063, 1.457, 8.375], [1.566, 8.659, 2.493], [1.03, 6.348, 0.429], [1.34, 0.656, 0.761], [3.315, 1.312, 9.269], [7.56, 1.823, 5.66], [10.756, 1.758, 8.387], [4.123, 5.59, 2.411], [6.972, 7.154, 3.581], [6.422, 2.314, 3.17], [9.295, 5.411, 2.354], [8.765, 3.777, 10.378], [2.906, 0.592, 4.162], [9.836, 6.015, 5.038], [0.946, 8.866, 9.924], [5.608, 10.187, 5.729], [9.678, 0.059, 2.671]], "Zn": [[0.777, 6.978, 5.11], [4.744, 8.764, 6.879], [3.061, 2.525, 3.318], [4.843, 7.813, 9.977], [4.769, 0.001, 9.955], [8.187, 6.968, 5.253], [9.882, 9.85, 6.086], [1.045, 1.321, 4.848], [10.461, 3.173, 9.521], [1.659, 0.873, 8.065], [4.841, 8.773, 1.734], [10.189, 7.978, 10.598], [4.423, 2.919, 8.559], [5.413, 1.026, 1.917], [3.78, 0.635, 6.004], [4.622, 6.065, 7.627]]}}, "structure_relaxed_by_dft": {"cubic_cell_side_angstrom": 10.754, "positions_angstrom": {"In": [[2.326, 6.571, 2.014], [10.182, 8.861, 3.236], [8.228, 0.999, 3.871], [5.798, 2.929, 5.216], [7.519, 5.055, 9.062], [7.907, 10.022, 0.945], [9.339, 2.362, 6.735], [10.511, 1.66, 1.719], [5.036, 6.062, 4.12], [7.648, 6.841, 1.469], [4.831, 4.323, 0.782], [2.305, 3.865, 6.103], [7.483, 8.196, 8.489], [9.63, 0.0, 8.949], [10.029, 5.529, 7.115], [2.131, 9.504, 0.642], [7.571, 4.059, 2.881], [1.677, 8.512, 7.839], [10.617, 4.376, 3.822], [7.453, 2.168, 10.195], [6.694, 0.393, 7.155], [2.445, 2.279, 0.198], [10.126, 5.097, 0.466], [2.621, 9.32, 4.251], [6.443, 9.012, 4.216], [2.103, 5.7, 9.312]], "O": [[8.563, 8.879, 4.678], [0.226, 3.809, 5.943], [9.206, 8.273, 1.555], [6.784, 10.449, 2.751], [1.55, 5.737, 3.795], [8.286, 6.789, 7.212], [2.993, 9.503, 6.435], [3.476, 7.749, 0.61], [6.703, 4.971, 1.242], [0.406, 10.12, 7.567], [8.288, 9.77, 7.303], [8.512, 4.107, 7.468], [5.122, 7.003, 6.0], [5.08, 1.867, 6.939], [8.713, 6.474, 10.277], [3.137, 4.22, 10.367], [2.224, 1.796, 6.387], [0.225, 4.921, 8.945], [9.198, 2.781, 3.129], [6.363, 8.327, 0.662], [0.626, 8.868, 4.966], [1.128, 2.659, 3.324], [6.032, 6.555, 8.928], [5.54, 9.451, 8.566], [5.89, 3.575, 9.637], [1.09, 6.686, 7.016], [4.366, 8.322, 3.6], [3.324, 7.3, 8.606], [6.662, 4.74, 4.675], [0.527, 3.257, 0.543], [10.018, 0.897, 5.342], [4.024, 2.501, 1.603], [8.671, 9.179, 9.885], [4.039, 10.39, 0.984], [3.877, 3.753, 4.718], [9.11, 0.95, 0.172], [3.433, 4.533, 7.701], [6.303, 0.671, 0.179], [8.029, 1.425, 8.358], [1.525, 8.596, 2.481], [1.012, 6.355, 0.411], [1.319, 0.646, 0.757], [3.295, 1.307, 9.214], [7.523, 1.759, 5.664], [10.72, 1.759, 8.331], [4.101, 5.536, 2.358], [6.879, 7.079, 3.514], [6.365, 2.296, 3.195], [9.248, 5.369, 2.341], [8.717, 3.763, 10.318], [2.923, 0.618, 4.099], [9.782, 6.003, 4.99], [0.922, 8.845, 9.839], [5.558, 10.155, 5.688], [9.613, 0.017, 2.652]], "Zn": [[0.794, 6.93, 5.099], [4.711, 8.719, 6.854], [3.088, 2.584, 3.306], [4.838, 7.758, 9.962], [4.748, 0.009, 9.911], [8.059, 6.827, 5.206], [9.816, 9.767, 6.046], [1.06, 1.326, 4.823], [10.415, 3.134, 9.493], [1.687, 0.895, 7.986], [4.805, 8.726, 1.747], [10.141, 7.922, 10.541], [4.378, 2.933, 8.496], [5.353, 1.007, 1.949], [3.797, 0.642, 5.951], [4.625, 6.057, 7.576]]}}, "run_times": ["melt and quench on the learned potential PET-MAD-S 1.6 (with VASP's single points, to correct its pressure), 4 runs (97 atoms): 2,815 to 4,281 s each on 16 vCPUs (AMD EPYC, Intel Xeon).", "r²SCAN+rVV10 relaxation in VASP, 6 runs (97 atoms): 773 to 3,843 s each on 16 vCPUs (AMD EPYC, Intel Xeon).", "r²SCAN response to a field in VASP, 4 runs (97 atoms): 2,979 to 3,951 s each on 16 vCPUs (AMD EPYC, Intel Xeon).", "r²SCAN+rVV10 force constants in VASP, 4 runs (97 atoms): 1,515 to 5,203 s each on 16 vCPUs (AMD EPYC, Intel Xeon).", "r²SCAN+rVV10 elastic constants in VASP, 6 runs (97 atoms): 2,297 to 3,698 s each on 16 vCPUs (AMD EPYC, Intel Xeon).", "HSE06 levels in VASP, 4 runs (97 atoms): 261 to 510 s each on 16 vCPUs (AMD EPYC, Intel Xeon).", "r²SCAN optical spectrum in VASP, 4 runs (97 atoms): 1,716 to 2,182 s each on 16 vCPUs (AMD EPYC, Intel Xeon).", "melt and quench on the learned potential PET-MAD-S 1.6, 2 runs (97 atoms): 3,447 to 5,410 s each on 16 vCPUs (AMD EPYC, Intel Xeon)."]}